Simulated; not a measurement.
{"formula": "Ta3Cr3C", "space_group": "Fd-3m", "property": "Bader charges", "method": {"name": "r²SCAN, with Bader's analysis of the density", "program": "our DFT code", "known_error": "In our tests on over 100 crystals, our DFT code's and VASP's mean charges of an element differed by 0.01 e in the median, and by about 0.3 e at most, in perchlorates, where our DFT code's match a calculation with all the electrons."}, "notes": ["Sites are numbered by element in the order of the structure's list, and are given only where an element's atoms differ by 0.05 e or more.", "A Bader charge is not an oxidation state: in a salt it's usually smaller, and in an alloy it also counts how the atoms share the space.", "Our own script averages the atoms' charges, and gives any maximum of the density on a bond between two like atoms of a non-metal or metalloid to those atoms.", "Electrons between the atoms, as in an electride, count as an atom's unless the density has a maximum there.", "The values leave out spin–orbit coupling.", "The remaining notes are on the crystal's structure and ground state.", "r²SCAN puts the magnetic metals Cr, Fe and Co too low in energy beside many of their compounds, so one that has been made can seem unstable, most of all where that element is among its competing phases."], "structure": {"origin_choice": 2, "cell": {"a": 11.453}, "sites": [["Ta", "48f", 0.4326, 0.125, 0.125], ["Cr", "16c", 0, 0, 0], ["Cr", "32e", 0.2038, 0.2038, 0.2038], ["C", "16d", 0.5, 0.5, 0.5]], "relaxed_in": "r²SCAN", "starting_structure": "a guess, made by putting other elements into a known structure and scaling its cell"}, "values": {"mean_charges_e": {"Ta": 1.04, "Cr": -0.34, "C": -2.1}, "charges_of_unlike_sites_e": {"Cr1": -0.37, "Cr2": -0.32}, "mean_basin_volumes_Å3": {"Ta": 14.4, "Cr": 13.2, "C": 11.0}}, "ground_state": {"method": "r²SCAN", "program": "our DFT code", "energy_above_hull_meV_per_atom": 92, "magnetic_order": "none"}, "run_times": {"this_property": ["Our DFT code, r²SCAN single point with Bader charges (28 atoms, 6×6×6 k-mesh): 3.3 min on 4 vCPUs (AMD EPYC)."]}}